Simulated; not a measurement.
{"material": "amorphous SiO₂/largely crystalline HfO₂ with an oxide layer of 75% Ti and 25% Te", "family": "dipole layers between amorphous silica and largely crystalline hafnia", "design": {"dopant": "Ti", "codopant": "Te", "share": 25}, "added_cations_1e14_per_cm2": {"Te": 1.81, "Ti": 5.44}, "method": "Learned potentials made this structure. NEP89 quenched the two films, and PET-MAD relaxed them, and then, with every mass set to 25 u, melted the middle of the stack at 5000 K, held it at 3200 K for 4.5 ps, cooled it to 1400 K in 9 ps and then to 100 K, and relaxed it. r²SCAN at 500 eV (PAW, Γ point, dipole correction) then relaxed it for up to 12 steps, towards 0.12 eV/Å. Atoms tagged 0 stayed where the potentials put them, and those tagged 2 moved as one body. The undoped stacks' and crystalline oxides' values were calculated beforehand in the DFT code, with the same PAW files. A threshold shift is the vacuum step of a blank, which is the same stack with a layer of HfO₂, less this stack's.", "check_against_measurements": "This method missed its check: for six elements, differences between mean shifts were 0.32 V off, where 0.25 was allowed and predicting no change gives 0.44. That supports a large change's direction, and not its size. The other quantities are unchecked. No measured shift was compared for Te. Measured with Ti alone, in other stacks: about +0.25 V for 1 nm of its oxide (Maeng et al., Applied Physics Letters 96, 082905, 2010).", "limits": "There is no silicon channel, gate metal or fixed charge, and the layer was put at the interface by hand. The potentials have no explicit long-range electrostatics. PET-MAD's energies favour large dipoles more than r²SCAN's do, so it probably exaggerates differences between layers. The slab's free faces can set its gap. The melt's height is fixed by an assumed volume for each oxide, which the added thickness mostly repeats.", "note": "This is one small glass. Its step scatters from glass to glass by 0.6 to 1.2 V, depending on the layer, so only the mean of many is a prediction. A state's shares are as the DFT code divides it among the atoms, and another division would give other shares.", "zero_of_the_shifts": "The blank only adds HfO₂ to HfO₂, which should shift nothing, yet its vacuum step lies 0.26 ± 0.05 V from that of the stack with no layer, for an unknown cause. So the zero of these shifts is unsure by about that much, and those from the blank were mostly more negative than the measured ones.", "threshold_shift_of_all_cells_V": {"mean": -0.373, "standard_error": 0.063, "cells": 126, "mean_from_the_stack_with_no_layer": -0.104}, "r2SCAN": {"vacuum_step_hafnia_less_silica_eV": -1.679, "slab_gap_eV": 3.343, "highest_filled_state_shares": {"O": 0.92, "Si": 0.02, "Hf": 0.0, "Ti": 0.06, "Te": 0.0}, "lowest_empty_state_shares": {"O": 0.19, "Si": 0.01, "Hf": 0.01, "Ti": 0.78, "Te": 0.01}, "threshold_shift_V": 0.34, "largest_force_left_eV_per_angstrom": 0.115, "dopants": {"Te": {"effective_coordination_number": 3.04, "oxygen_bond_angstrom": 1.904, "share_of_its_oxygens_on_Si": 0.5, "share_of_its_oxygens_on_Hf": 0.0}, "Ti": {"effective_coordination_number": 4.12, "oxygen_bond_angstrom": 1.86, "share_of_its_oxygens_on_Si": 0.18, "share_of_its_oxygens_on_Hf": 0.5}}, "Si_O_Si_bridges": 44, "oxygens_on_one_Si": 8, "O_O_bonds": 0}, "structure_from_the_learned_potentials": {"cell_angstrom": [10.5, 10.5, 30.0], "elements": "O Si O O O O Si O O O Si O O O Si O O Si O Si O Si O O O Si O Si Si O Si Si O O O O Si O O O O O Si O O O O O Si Si Si Si O O O O O O O O Si O O Si Si Si O O Si O Si O Hf O O O Hf Hf Hf O O O Hf Hf O O O Hf Hf O O Hf O O O O Hf O O Hf Hf Hf O O O O O O Hf O Hf O O O O O Hf O Hf Hf O Hf O Hf O O O O O O Hf O Hf O O O O O Hf Hf O O O O O Ti Ti O O O Te O O O O Ti O O Ti O O Ti O O Ti O Te O", "tags": "101011110110010110111010100010111101110000100001001010100100000101101100222222211122122112121111122112221122211121212121212121212211221212111211111111111111111111111111", "positions_angstrom": [[7.25, 10.004, 10.882], [9.276, 6.598, 9.138], [1.368, 10.171, 10.668], [2.996, 5.014, 5.421], [7.761, 1.91, 11.653], [7.728, 7.836, 12.369], [0.058, 4.706, 13.036], [9.849, 8.782, 11.305], [1.563, 6.036, 7.152], [8.522, 6.166, 10.486], [0.887, 9.092, 11.775], [9.256, 2.443, 7.705], [2.486, 1.594, 9.145], [0.971, 7.774, 19.065], [8.118, 1.306, 7.594], [9.232, 2.183, 13.865], [3.85, 6.076, 12.154], [5.619, 5.34, 8.692], [3.359, 0.996, 11.549], [2.743, 0.338, 10.172], [7.391, 6.606, 16.468], [3.418, 9.474, 7.675], [4.801, 3.548, 12.286], [8.483, 7.932, 8.619], [9.873, 9.087, 17.281], [4.455, 5.193, 6.124], [5.246, 6.572, 5.761], [1.819, 4.564, 6.488], [3.055, 8.167, 16.915], [4.248, 5.209, 7.781], [4.123, 2.434, 11.301], [1.385, 3.95, 10.439], [1.386, 5.7, 13.147], [0.379, 3.711, 11.753], [0.328, 7.123, 9.084], [6.605, 5.523, 12.336], [8.359, 9.223, 11.825], [1.734, 5.533, 10.554], [0.644, 3.569, 8.992], [4.739, 2.2, 7.838], [10.146, 8.079, 6.71], [4.772, 8.794, 7.099], [7.998, 6.268, 12.018], [6.522, 4.073, 8.172], [7.016, 1.912, 6.56], [3.622, 9.763, 9.277], [6.17, 6.789, 8.219], [5.422, 1.767, 10.544], [5.922, 2.996, 7.082], [5.887, 7.631, 6.846], [6.898, 1.094, 10.53], [8.675, 8.676, 7.194], [1.9, 7.838, 11.676], [8.685, 10.321, 7.242], [2.88, 3.35, 10.715], [0.257, 4.085, 6.385], [2.465, 3.141, 7.009], [9.192, 5.559, 12.839], [2.119, 8.528, 7.528], [7.323, 1.287, 9.009], [10.026, 3.853, 7.838], [3.101, 0.407, 6.942], [5.366, 3.873, 5.822], [5.12, 5.099, 11.85], [0.922, 7.451, 7.591], [8.146, 1.308, 13.107], [4.305, 2.83, 17.254], [9.201, 5.213, 8.239], [2.271, 6.295, 11.882], [5.281, 5.184, 10.226], [3.167, 1.871, 7.69], [7.318, 8.254, 6.356], [9.641, 2.454, 23.05], [8.286, 9.458, 24.51], [3.036, 5.954, 24.52], [8.286, 5.953, 24.512], [9.654, 5.952, 23.043], [6.985, 4.201, 24.149], [9.654, 9.455, 23.041], [6.858, 5.856, 20.868], [2.272, 4.463, 15.884], [6.835, 9.569, 20.659], [1.739, 7.703, 24.15], [6.991, 7.704, 24.141], [9.425, 5.957, 20.883], [8.228, 0.718, 22.56], [5.836, 2.456, 24.578], [0.12, 2.402, 18.972], [7.819, 7.691, 20.493], [2.978, 4.196, 22.569], [1.52, 2.509, 20.55], [1.732, 0.706, 24.157], [9.392, 4.206, 18.89], [4.104, 9.396, 20.881], [8.726, 7.1, 18.709], [7.836, 9.181, 15.322], [5.393, 9.583, 19.195], [0.584, 2.454, 24.579], [5.507, 4.201, 22.765], [5.128, 2.326, 19.1], [2.616, 4.212, 20.541], [4.402, 5.954, 23.047], [0.258, 4.201, 22.767], [5.846, 5.959, 24.57], [6.954, 9.276, 17.698], [9.344, 2.513, 20.883], [2.99, 7.706, 22.566], [5.506, 0.708, 22.765], [4.39, 2.455, 23.056], [1.622, 4.312, 18.646], [2.655, 0.718, 20.461], [6.055, 7.652, 19.284], [5.847, 9.452, 24.571], [9.279, 0.823, 19.001], [5.517, 7.705, 22.753], [1.301, 0.691, 18.849], [6.985, 0.707, 24.149], [6.762, 2.65, 20.501], [4.401, 9.456, 23.049], [0.069, 9.628, 19.16], [3.028, 2.457, 24.538], [2.602, 7.828, 20.438], [8.229, 4.195, 22.561], [8.061, 4.209, 20.475], [0.595, 5.957, 24.574], [1.537, 9.524, 20.762], [3.035, 9.457, 24.521], [4.064, 2.348, 20.91], [0.258, 0.708, 22.766], [2.977, 0.718, 22.571], [5.43, 5.819, 19.388], [2.196, 6.802, 16.753], [1.733, 4.201, 24.156], [8.278, 2.456, 24.529], [1.579, 5.954, 20.666], [0.269, 7.704, 22.757], [6.924, 4.583, 18.626], [8.241, 7.706, 22.556], [7.881, 0.865, 20.42], [0.149, 5.956, 19.171], [9.326, 9.301, 20.756], [0.594, 9.451, 24.573], [4.069, 6.146, 20.87], [6.755, 1.074, 13.974], [6.472, 0.847, 18.878], [8.222, 8.295, 17.017], [8.273, 5.196, 17.382], [3.999, 0.652, 18.957], [4.437, 8.19, 16.077], [10.486, 4.276, 14.615], [6.839, 0.266, 15.741], [5.112, 5.712, 14.61], [2.081, 9.355, 16.265], [8.129, 3.996, 16.14], [10.198, 5.71, 17.029], [0.989, 5.798, 15.713], [4.66, 5.713, 17.385], [8.744, 10.305, 12.963], [5.469, 6.607, 15.914], [0.066, 2.489, 16.937], [1.039, 9.623, 13.316], [9.421, 2.796, 15.617], [3.502, 8.379, 18.516], [0.284, 7.507, 14.975], [3.315, 4.306, 17.329], [4.143, 4.202, 19.27], [0.463, 9.354, 15.189], [8.296, 1.299, 16.254]]}, "structure_after_r2SCAN": {"cell_angstrom": [10.5, 10.5, 30.0], "elements": "O Si O O O O Si O O O Si O O O Si O O Si O Si O Si O O O Si O Si Si O Si Si O O O O Si O O O O O Si O O O O O Si Si Si Si O O O O O O O O Si O O Si Si Si O O Si O Si O Hf O O O Hf Hf Hf O O O Hf Hf O O O Hf Hf O O Hf O O O O Hf O O Hf Hf Hf O O O O O O Hf O Hf O O O O O Hf O Hf Hf O Hf O Hf O O O O O O Hf O Hf O O O O O Hf Hf O O O O O Ti Ti O O O Te O O O O Ti O O Ti O O Ti O O Ti O Te O", "tags": "101011110110010110111010100010111101110000100001001010100100000101101100222222211122122112121111122112221122211121212121212121212211221212111211111111111111111111111111", "positions_angstrom": [[7.249, 10.053, 10.914], [9.276, 6.598, 9.138], [1.353, 10.228, 10.632], [2.996, 5.014, 5.421], [7.896, 1.96, 11.572], [7.709, 7.883, 12.363], [0.035, 4.796, 12.995], [9.849, 8.812, 11.32], [1.563, 6.036, 7.152], [8.481, 6.191, 10.467], [0.894, 9.148, 11.736], [9.256, 2.443, 7.705], [2.486, 1.594, 9.145], [0.763, 8.078, 18.957], [8.118, 1.306, 7.594], [9.329, 2.242, 13.809], [3.831, 6.129, 12.098], [5.619, 5.34, 8.692], [3.396, 1.009, 11.53], [2.756, 0.351, 10.164], [7.235, 6.849, 16.378], [3.418, 9.474, 7.675], [4.762, 3.595, 12.31], [8.483, 7.932, 8.619], [9.697, 9.362, 17.167], [4.455, 5.193, 6.124], [5.246, 6.572, 5.761], [1.819, 4.564, 6.488], [2.883, 8.448, 16.802], [4.248, 5.209, 7.781], [4.132, 2.467, 11.302], [1.388, 3.976, 10.427], [1.341, 5.813, 13.084], [0.379, 3.776, 11.745], [0.328, 7.123, 9.084], [6.576, 5.57, 12.327], [8.361, 9.264, 11.835], [1.751, 5.557, 10.507], [0.644, 3.569, 8.992], [4.739, 2.2, 7.838], [10.146, 8.079, 6.71], [4.772, 8.794, 7.099], [7.962, 6.317, 11.994], [6.522, 4.073, 8.172], [7.016, 1.912, 6.56], [3.622, 9.763, 9.277], [6.17, 6.789, 8.219], [5.472, 1.836, 10.592], [5.922, 2.996, 7.082], [5.887, 7.631, 6.846], [6.934, 1.141, 10.535], [8.675, 8.676, 7.194], [1.913, 7.904, 11.611], [8.685, 10.321, 7.242], [2.874, 3.358, 10.709], [0.257, 4.085, 6.385], [2.465, 3.141, 7.009], [9.166, 5.628, 12.802], [2.119, 8.528, 7.528], [7.323, 1.287, 9.009], [10.026, 3.853, 7.838], [3.101, 0.407, 6.942], [5.366, 3.873, 5.822], [5.095, 5.136, 11.844], [0.922, 7.451, 7.591], [8.223, 1.388, 13.051], [4.156, 3.13, 17.143], [9.201, 5.213, 8.239], [2.261, 6.356, 11.821], [5.274, 5.168, 10.221], [3.167, 1.871, 7.69], [7.318, 8.254, 6.356], [9.369, 2.778, 22.939], [8.014, 9.782, 24.399], [2.763, 6.278, 24.409], [8.014, 6.277, 24.401], [9.382, 6.276, 22.932], [6.712, 4.525, 24.038], [9.382, 9.779, 22.93], [6.621, 6.153, 20.756], [2.166, 4.77, 15.759], [6.585, 9.885, 20.563], [1.467, 8.027, 24.039], [6.719, 8.028, 24.03], [9.183, 6.27, 20.778], [7.955, 1.042, 22.449], [5.564, 2.78, 24.467], [-0.085, 2.7, 18.897], [7.58, 7.999, 20.379], [2.706, 4.52, 22.458], [1.295, 2.827, 20.449], [1.459, 1.03, 24.046], [9.196, 4.505, 18.793], [3.859, 9.715, 20.768], [8.52, 7.395, 18.617], [7.609, 9.394, 15.239], [5.178, 9.891, 19.088], [0.312, 2.778, 24.468], [5.234, 4.525, 22.654], [4.927, 2.625, 19.001], [2.406, 4.53, 20.416], [4.13, 6.278, 22.936], [-0.014, 4.525, 22.656], [5.574, 6.283, 24.459], [6.804, 9.546, 17.641], [9.103, 2.825, 20.78], [2.718, 8.03, 22.455], [5.233, 1.032, 22.654], [4.117, 2.779, 22.946], [1.434, 4.636, 18.537], [2.43, 1.024, 20.35], [5.821, 7.958, 19.192], [5.575, 9.776, 24.46], [9.072, 1.134, 18.901], [5.244, 8.029, 22.642], [1.088, 0.985, 18.746], [6.712, 1.031, 24.038], [6.537, 2.955, 20.393], [4.129, 9.78, 22.938], [-0.152, 9.932, 19.059], [2.755, 2.781, 24.427], [2.366, 8.136, 20.328], [7.956, 4.519, 22.45], [7.837, 4.516, 20.364], [0.322, 6.281, 24.463], [1.295, 9.833, 20.652], [2.763, 9.781, 24.41], [3.825, 2.667, 20.801], [-0.014, 1.032, 22.655], [2.704, 1.042, 22.46], [5.223, 6.121, 19.278], [2.006, 7.091, 16.673], [1.461, 4.525, 24.045], [8.006, 2.78, 24.418], [1.338, 6.259, 20.574], [-0.004, 8.028, 22.646], [6.73, 4.881, 18.508], [7.969, 8.03, 22.445], [7.656, 1.164, 20.303], [-0.069, 6.272, 19.078], [9.075, 9.617, 20.638], [0.322, 9.775, 24.462], [3.827, 6.459, 20.743], [6.779, 1.267, 13.847], [6.27, 1.148, 18.751], [8.05, 8.56, 16.932], [8.098, 5.409, 17.252], [3.785, 0.967, 18.854], [4.28, 8.456, 15.989], [10.412, 4.437, 14.588], [6.71, 0.528, 15.63], [4.972, 5.964, 14.528], [1.935, 9.619, 16.088], [7.997, 4.189, 16.021], [10.006, 5.987, 16.926], [0.82, 6.054, 15.639], [4.483, 6.013, 17.275], [8.762, 10.351, 12.971], [5.331, 6.883, 15.819], [-0.048, 2.766, 16.869], [1.106, 9.72, 13.255], [9.329, 2.989, 15.537], [3.288, 8.689, 18.403], [0.131, 7.717, 14.844], [3.158, 4.591, 17.219], [3.959, 4.501, 19.171], [0.332, 9.563, 15.034], [8.182, 1.506, 16.165]]}, "run_times": ["melt and quench of 2 cells with the learned potential PET-MAD, 64 runs (168 atoms): 2,744 to 5,994 s each on 4 vCPUs (AMD EPYC, Intel Xeon).", "r²SCAN relaxation, 128 runs (168 atoms): 97 to 1,153 s each on 16 vCPUs (AMD EPYC, Intel Xeon).", "HSE06 single point, 4 runs (168 atoms): 422 to 689 s each on 16 vCPUs (AMD EPYC, Intel Xeon)."]}